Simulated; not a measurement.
{"formula": "Bi6GeTe10", "space_group": "R-3m", "property": "Seebeck coefficient against doping and temperature", "of": {"carriers": "electrons"}, "method": {"name": "Boltzmann equation at a constant relaxation time, on r²SCAN's bands with spin–orbit coupling and without rVV10", "program": "The DFT code and BoltzTraP2 26.3.1", "known_error": "In our tests on six undoped semimetals at 300 K, it had the wrong sign in four, and missed the measured coefficients by 9 to 177 μV/K. In later tests with the DFT code on ScAs and WSi₂, whose bands overlap by over 1 eV, it had the right signs, and missed their small coefficients by up to 7 μV/K. In our tests on 18 doped crystals with gaps under 1 eV in r²SCAN, it missed 76 measured coefficients by 24 μV/K in the median, and nine in ten by under 100. Our checks add no k-points between the lines that a note describes, so a value can occasionally be off by several times what they show, above all where many bands cross near an edge, as in a supercell."}, "notes": ["Each mass is that of one parabolic band with as many electrons and the same conductivity or Seebeck coefficient. Those are of the electrons alone, and count the undoped crystal's own among them.", "While one sign of carrier conducts, the coefficient depends on how the relaxation time changes with energy, and not on its length. The second set of values has scattering in proportion to the density of states, which in doped crystals missed measurements by more, nearly always falling short, and sometimes had the wrong sign.", "Doping only moves the Fermi level in the static crystal's bands, which is crude at 10²¹ per cm³. Phonon drag and polarons are left out, and whether the crystal can be so doped or so heated isn't calculated.", "The remaining notes are on the crystal's structure and ground state.", "Without spin–orbit coupling, the gap in r²SCAN+rVV10 of a compound of Pb, Bi or Po can be far wider than the real one, as it is in PbTe and Bi₂Te₃.", "With spin–orbit coupling a gap in r²SCAN+rVV10 is usually too narrow, so it needn't be nearer the real one than the gap without."], "caution": "Some of these results are doubtful; see the notes after them.", "structure": {"cell": {"a": 4.37, "c": 104.72}, "sites": [["Bi", "6c", 0, 0, 0.2365], ["Bi", "6c", 0, 0, 0.2979], ["Bi", "6c", 0, 0, 0.4693], ["Ge", "3a", 0, 0, 0], ["Te", "6c", 0, 0, 0.0519], ["Te", "6c", 0, 0, 0.1164], ["Te", "6c", 0, 0, 0.1809], ["Te", "6c", 0, 0, 0.349], ["Te", "6c", 0, 0, 0.4137]], "relaxed_in": "r²SCAN+rVV10", "starting_structure": "a guess, made by putting other elements into another crystal's structure, and relaxing or resizing it with learned potentials"}, "values": {"net_doping_per_cm3": [1e+18, 1e+19, 1e+20, 1e+21], "seebeck_coefficient_microvolt_per_K": {"300 K": [-60, -150, -59, null], "600 K": [-4, -56, -101, null], "900 K": [-20, -36, -109, null]}, "seebeck_coefficient_with_scattering_by_density_of_states_microvolt_per_K": {"300 K": [-42, -68, -36, null], "600 K": [-60, -67, -55, null], "900 K": [-70, -71, -63, null]}, "seebeck_coefficient_by_axis_microvolt_per_K": {"a": {"300 K": [-69, -150, -59, null], "600 K": [-21, -69, -101, null], "900 K": [-36, -51, -110, null]}, "c": {"300 K": [246, -109, -50, null], "600 K": [265, 221, -115, null], "900 K": [null, null, null, null]}}, "conductivity_over_relaxation_time_1e18_per_ohm_m_s": {"300 K": [0.52, 1.3, 7.9, null], "600 K": [2.3, 2.5, 7.5, null], "900 K": [4.9, 5.0, 7.8, null]}, "conductivity_over_relaxation_time_by_axis_1e18_per_ohm_m_s": {"a": {"300 K": [0.76, 1.9, 12, null], "600 K": [3.3, 3.6, 11, null], "900 K": [6.9, 7.1, 11, null]}, "c": {"300 K": [0.046, 0.06, 0.45, null], "600 K": [0.41, 0.34, 0.47, null], "900 K": [null, null, null, null]}}, "undoped_seebeck_coefficient_microvolt_per_K": {"300 K": -11, "600 K": 3, "900 K": -19}, "undoped_seebeck_coefficient_with_scattering_by_density_of_states_microvolt_per_K": {"300 K": -29, "600 K": -59, "900 K": -70}, "undoped_seebeck_coefficient_by_axis_microvolt_per_K": {"a": {"300 K": -22, "600 K": -14, "900 K": -35}, "c": {"300 K": 304, "600 K": 268, "900 K": null}}, "undoped_conductivity_over_relaxation_time_1e18_per_ohm_m_s": {"300 K": 0.5, "600 K": 2.3, "900 K": 4.9}, "undoped_conductivity_over_relaxation_time_by_axis_1e18_per_ohm_m_s": {"a": {"300 K": 0.72, "600 K": 3.3, "900 K": 6.9}, "c": {"300 K": 0.052, "600 K": 0.42, "900 K": null}}, "undoped_carriers_of_each_sign_per_cm3": {"300 K": 2.1e+18, "600 K": 1.4e+19, "900 K": 4.2e+19}, "fermi_level_above_the_conduction_band_bottom_eV": {"300 K": [0.0, 0.04, 0.18, null], "600 K": [0.01, 0.03, 0.16, null], "900 K": [0.04, 0.05, 0.15, null]}, "conductivity_mass_in_electron_masses": {"300 K": [0.21, 0.24, 0.36, null], "600 K": [0.3, 0.31, 0.38, null], "900 K": [0.38, 0.38, 0.42, null]}, "seebeck_mass_in_electron_masses": {"300 K": [0.31, 0.34, 0.43, null], "600 K": [0.38, 0.39, 0.42, null], "900 K": [0.42, 0.43, 0.44, null]}, "highest_power_factor_over_relaxation_time_1e10_W_per_m_K2_s": {"300 K": 3.4, "600 K": null, "900 K": null}, "doping_at_that_power_factor_per_cm3": {"300 K": 7e+20, "600 K": null, "900 K": null}, "seebeck_coefficient_at_that_power_factor_microvolt_per_K": {"300 K": -33, "600 K": null, "900 K": null}, "with_a_coefficient_of_at_least_100_microvolt_per_K": {"highest_power_factor_over_relaxation_time_1e10_W_per_m_K2_s": {"300 K": 3.4, "600 K": 7.7, "900 K": 13}, "doping_at_that_power_factor_per_cm3": {"300 K": 3e+19, "600 K": 9e+19, "900 K": 2e+20}, "seebeck_coefficient_at_that_power_factor_microvolt_per_K": {"300 K": -109, "600 K": -104, "900 K": -100}}, "gap_of_these_bands_eV": 0.03}, "ground_state": {"method": "r²SCAN+rVV10", "program": "dft", "energy_above_hull_meV_per_atom": 7, "magnetic_order": "none"}, "notes_on_the_results": {"notes": ["The undoped crystal's own electrons and holes change the coefficient by 10 μV/K or more up to 10¹⁹ per cm³ at 300 K, up to 10¹⁹ at 600 K and up to 10²⁰ at 900 K, and the second set's often at heavier doping and lower temperature too. Those values hang on the gap, and on giving electrons and holes the same relaxation time. r²SCAN usually makes a gap too narrow. HSE06 gives these bands a gap of 0.02 eV.", "The bands have a gap of 0.03 eV, against a gap of 0.78 eV without spin–orbit coupling. A narrow gap or an overlap can change much with the method, and these results with it.", "The sums count the calculated bands' states within 1.2 eV of the band edges, with BoltzTraP2's limit on the Fermi function's argument (fd._FD_XMAX) set to 60. For the second set, our script finds the mean squared velocity at each energy in bins of 0.005 meV, on up to eight randomly shifted k-meshes.", "BoltzTraP2 interpolated the bands from 824 k-points that symmetry leaves distinct, and misses further points near the edges by about 3 meV. The crystal's lattice planes lie up to 34.9 Å apart, so each k-point near a band edge was put on a line of 16 across the zone, at right angles to those planes. As a check, the sums were repeated with lines of half as many, and with a Fourier series that is smoother from one line to the next, and on a coarser mesh of the interpolated bands, each time with other random shifts. That changes the given tables of Seebeck coefficients and conductivities by 4% or less, with a coefficient's size taken as at least 86 μV/K and at most 500. Any that it changes by over 5%, or doesn't give, is null, as is an axis's coefficient wherever its conductivity is. So is any mass or power factor that rests on one, or itself changes by over 10%, or whose best doping isn't settled.", "The undoped values hang on the gap, and the coefficient above all on the assumption that electrons and holes have the same relaxation time. At 600 K the two sets disagree even in its sign, so the bands alone don't settle it.", "A Seebeck coefficient is also null where the Fermi level would lie over 0.5 eV beyond the gap, which wasn't calculated.", "The values without an axis are for grains of all orientations side by side. It can conduct under 5% as well along c as it does at best, so the coefficient there is of little use, and a few carriers of the other sign can set it.", "The highest power factor is sought among the dopings of 10¹⁷ to 10²¹ per cm³ that give the coefficient the carriers' own sign, and leave the Fermi level within 0.5 eV of the gap. At 300 K it is still rising at one of those limits. At 300 K its coefficient is under 100 μV/K in size, so the carriers' own conduction of heat would leave a poor thermoelectric."]}, "run_times": {"this_property": ["r²SCAN single point, 2 runs (17 atoms): 13 s (49 k-points) and 19 s (100 k-points) on 4 vCPUs (AMD EPYC).", "r²SCAN single point with band energies (17 atoms, 49 k-points, bands at 35 k-points): 15 s on 16 vCPUs (AMD EPYC).", "r²SCAN single point with band energies (17 atoms, 49 k-points, bands at 3 k-points): 13 s on 4 vCPUs (AMD EPYC).", "r²SCAN+SOC single point with band energies, 4 runs (17 atoms, 49 k-points): from 26 s (bands at 14 k-points) to 95 s (bands at 77 k-points) on 16 vCPUs, summing to 4.0 min.", "r²SCAN+SOC single point with band energies, 5 runs (17 atoms, 49 k-points): from 2.2 min (bands at 135 k-points) to 9.2 min (bands at 134 k-points) on 16 vCPUs (Intel Xeon), summing to 25 min.", "BoltzTraP2, band interpolation and Boltzmann transport, 4 runs (17 atoms, 19 bands): from 14 s (416 irreducible k-points) to 2.2 min (824 irreducible k-points) on 4 vCPUs (AMD EPYC), summing to 6.1 min.", "Together these used 8.3 vCPU-hours."]}}